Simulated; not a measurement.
{"formula": "ZnBeS2", "space_group": "R3m", "property": "electric field gradients and quadrupole couplings", "method": {"name": "r²SCAN", "program": "dft", "known_error": "In our tests on 74 crystals, 83 quadrupole couplings of various elements lay typically 10% from the measured ones, and within 25% four times in five, though small ones can be far off."}, "notes": ["The gradients are for atoms at rest. Vzz is the tensor's principal value of largest size. A coupling is the size of eQVzz/h, for the isotope's tabulated quadrupole moment Q (Stone, IAEA, INDC(NDS)-0833, 2021). A site's number counts its element's sites in the structure's order.", "The remaining notes are on the crystal's structure and ground state.", "The gap in r²SCAN is typically 20 to 30% too narrow, by our tests."], "values": {"sites": {"Zn": {"Vzz_1e21_V_per_m2": -0.27, "asymmetry": 0.0, "Vzz_axis": "along c (towards a neighbouring S)", "isotope": "67Zn", "quadrupole_coupling_size_MHz": 0.799, "highest_NQR_line_MHz": 0.24}, "Be": {"Vzz_1e21_V_per_m2": -0.085, "asymmetry": 0.0, "isotope": "9Be", "quadrupole_coupling_size_MHz": 0.108, "highest_NQR_line_MHz": 0.054}, "S1": {"Vzz_1e21_V_per_m2": 0.006, "asymmetry": 0.0, "isotope": "33S", "quadrupole_coupling_size_MHz": 0.0099, "highest_NQR_line_MHz": 0.005}, "S2": {"Vzz_1e21_V_per_m2": 1.27, "asymmetry": 0.0, "isotope": "33S", "quadrupole_coupling_size_MHz": 2.13, "highest_NQR_line_MHz": 1.07}}}, "structure": {"cell": {"a": 3.629, "c": 17.867}, "sites": [["Zn", "3a", 0, 0, 0], ["Be", "3a", 0, 0, 0.4994], ["S", "3a", 0, 0, 0.1297], ["S", "3a", 0, 0, 0.6162]], "relaxed_in": "r²SCAN", "starting_structure": "a calculated one from the Materials Project"}, "ground_state": {"method": "r²SCAN", "program": "dft", "energy_above_hull_meV_per_atom": 51, "magnetic_order": "none"}, "run_times": {"this_property": ["r²SCAN single point with electric field gradients (4 atoms, 500 k-points): 5 s on 4 vCPUs (AMD EPYC)."]}}